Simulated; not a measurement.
{"formula": "Sc5Mo2C7", "space_group": "Cmmm", "property": "relaxed structure and formation energy", "method": {"name": "r²SCAN", "program": "dft", "known_error": "On alloys and other crystals with few anions or none in our tests, it missed measured formation enthalpies by 0.05 eV per atom and volumes by 1.5% on average. Its competing phases and elements may have used any of our builds. Put on one zero, their energies agreed within 0.13 meV per atom in nine of ten, but about one magnetic run in fifty ended in another state."}, "notes": ["A learned potential took the relaxation's first steps, and DFT finished it. No distortion of lower symmetry was looked for, except any that an order of spins or orbitals brings, so the crystal may be unstable against one.", "The hull is built from a list of measured and predicted phases of these elements, in the same method. Most of those were relaxed by a learned potential and then loosely by DFT, which in a few left the potential's cell as it was.", "In our tests the cohesive energies of 22 transition metals missed by 0.4 eV per atom on average, and a compound carries its elements' errors in proportion.", "The states at the Fermi level are averaged over about 0.1 eV.", "A label such as Sc1 counts that element's sites, in the structure's order.", "The formation energy is relative to hcp Sc (ferromagnetic in r²SCAN, unlike the real metal; the moments lower that metal by about 40 meV per Sc atom), bcc Mo and graphite.", "Our list of phases has no other structure of this formula, so none was compared."], "structure": {"cell": {"a": 7.879, "b": 13.838, "c": 3.227}, "sites": [["Sc", "2a", 0, 0, 0], ["Sc", "8q", 0.2101, 0.3722, 0.5], ["Mo", "4i", 0, 0.2126, 0], ["C", "2b", 0.5, 0, 0], ["C", "4e", 0.25, 0.25, 0], ["C", "4g", 0.3296, 0, 0], ["C", "4j", 0, 0.1171, 0.5]], "relaxed_in": "r²SCAN", "before_relaxation": {"source": "a calculated one, made by putting other elements into a structure from the Materials Project or the Crystallography Open Database and relaxing it with the learned potential PET-OMat", "space_group": "Cmmm", "cell": {"a": 7.927, "b": 13.795, "c": 3.246}, "sites": [["Sc", "2a", 0, 0, 0], ["Sc", "8q", 0.2123, 0.3711, 0.5], ["Mo", "4i", 0, 0.2136, 0], ["C", "2b", 0.5, 0, 0], ["C", "4e", 0.25, 0.25, 0], ["C", "4g", 0.3293, 0, 0], ["C", "4j", 0, 0.1187, 0.5]]}}, "values": {"formation_energy_eV_per_atom": -0.564, "energy_above_hull_meV_per_atom": 0, "cohesive_energy_eV_per_atom": 6.61, "band_gap_eV": 0.0, "states_at_fermi_level_per_eV_per_atom": 0.2, "unenhanced_sommerfeld_coefficient_mJ_per_K2_per_mol_of_atoms": 0.48, "density_g_per_cm3": 4.73, "volume_Å3_per_atom": 12.57, "magnetic_order": "none", "dimensions_of_bonding": 3, "is_polar": false, "nearest_neighbours_Å": {"C–C": 1.34, "Mo–C": 2.04, "Sc–C": 2.29}, "neighbours": {"Sc1": "6 C (4 at 2.29 and 2 at 2.60 Å), 2 Mo at 2.94 Å and 10 Sc (2 at 3.23 and 8 at 3.31 Å) [ScC₆ octahedron, uneven bonds]", "Sc2": "5 C (1 at 2.29, 2 at 2.36 and 2 at 2.41 Å), 4 Mo (2 at 3.03 and 2 at 3.20 Å) and 7 Sc at 3.23 to 3.54 Å [2 more C at 2.91 Å]", "Mo": "4 C (2 at 2.04 and 2 at 2.09 Å), 9 Sc (1 at 2.94, 4 at 3.03 and 4 at 3.20 Å) and 2 Mo at 3.23 Å", "C1": "2 C at 1.34 Å (180° apart)", "C2": "2 Mo at 2.04 Å (180° apart) and 4 Sc at 2.36 Å", "C3": "1 C at 1.34 Å and 5 Sc (4 at 2.41 and 1 at 2.60 Å)", "C4": "2 Mo at 2.09 Å and 4 Sc at 2.29 Å"}, "lowest_mixture_of_other_formulas": [{"formula": "Sc3C4", "space_group": "P4/mnc", "share_of_atoms": 0.5, "formation_energy_eV_per_atom": -0.554, "structure_is_from": "the Materials Project"}, {"formula": "Sc2Mo2C3", "space_group": "C2/m", "share_of_atoms": 0.5, "formation_energy_eV_per_atom": -0.527, "structure_is_from": "OQMD"}], "energy_above_that_mixture_meV_per_atom": -23}, "notes_on_the_results": {"notes": ["Through its 6 C, Sc1 shares edges with 10 Sc and 2 Mo, and corners with 4 Mo. Through its 5 C, Sc2 shares edges with 6 Sc and 2 Mo, and corners with 5 Sc (Sc–C–Sc 165 to 180°) and 2 Mo. Through its 4 C, Mo shares edges with 5 Sc, and corners with 6 Sc and 4 Mo (Mo–C–Mo 101 to 180°).", "The relaxed crystal is itself among the listed phases, one built by analogy with a form of Sc₅W₂C₇.", "No lower state came from starting with parallel or opposed spins."]}, "run_times": {"relaxation_and_ground_state": ["The learned potential PET-MAD, first guess at the structure, which DFT may not use (14 atoms): 13 s on 4 vCPUs (AMD EPYC).", "r²SCAN single point, 7 runs (14 atoms): from 8 s (192 k-points, light settings) to 29 s (192 k-points, spin-polarised, light settings) on 4 vCPUs (AMD EPYC), summing to 2.0 min.", "r²SCAN single point, 5 runs: from 11 s (14 atoms, 520 k-points) to 17 s (28 atoms, 96 k-points, spin-polarised, light settings) on 16 vCPUs (AMD EPYC), summing to 76 s.", "r²SCAN relaxation (14 atoms, 216 k-points, 6 steps): 12 s on 16 vCPUs (AMD EPYC).", "r²SCAN single point with band energies (14 atoms, 240 k-points, bands at 215 k-points): 12 s on 16 vCPUs (AMD EPYC).", "Together these used 35 vCPU-minutes."]}}